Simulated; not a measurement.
{"fragment": "Al(N(CH3)3)", "formula": "AlC3H9N", "face": "θ-CuAl₂(001)", "about": "Part of a network of reactions for the thermal atomic layer deposition of CuAl2 on itself. The slab was cut from the crystal at rev-vdW-DF2's lattice (a = 6.044, c = 4.870 Å), and is 7.1 Å thick, with its lowest 55% of atoms held and Al outermost. In rev-vdW-DF2 it had the lowest surface energy of 29 endings of 9 low-index faces that aren't polar, each in its smallest cell, at chemical potentials midway between those of the film's equilibria with its two neighbouring solids. In rev-vdW-DF2's tests of this slab with Cl, CO and an adatom, a finer k-mesh than the energies' moved an energy of adsorption by up to 0.07 eV (5.8%), a wider cell (where the site was the same) by 0.02 eV (1.8%), and more held layers by 0.10 eV (8.0%), where the percentages are of those energies' mean size. The film is taken to be this form of the crystal, though it may grow in another, or be amorphous.", "method": "Plane-wave PAW DFT. rev-vdW-DF2 made the structures and vibrations, from starts that learned potentials proposed, and r²SCAN+rVV10, optB88-vdW and RPBE are single points on those structures. optB88-vdW is close kin to rev-vdW-DF2, so their agreement shows little, and RPBE has no dispersion, so it binds large fragments too weakly. A star marks what is adsorbed. Each fragment is alone in its cell on a clean face, where a film that grows is crowded and rough. Energies are electronic, with no zero-point energy unless they say so. The slab is Al64Cu24, with its lowest 48 atoms held, in a cell of 1.46 nm² by 25 Å, with a dipole correction. Its k-mesh is 3×3 for structures and 3×3 for energies, which are extrapolated from a Gaussian smearing of 0.2 eV. Each energy had a search for lower electronic states. rev-vdW-DF2's also tested for a magnet, and the other methods have spin only where it found one. Free molecules and solids were relaxed in rev-vdW-DF2 too, in cells and meshes of their own, and each method has one cutoff for them and the slab. Atoms count as bonded within 1.22 times the sum of their covalent radii plus 0.1 Å, and hollows of different stacking aren't told apart. Wavenumbers are with the slab held still, so by the reduced mass the stretch of a bond to one of its atoms is too low, by up to about half where that atom is much the lighter.", "search": "The learned potential PET-MAD relaxed 112 starts, which were made by docking it at random sites. It then tried 96 changes to the lowest. Another learned potential relaxed 144 more starts. DFT relaxed 5 of the proposed structures.", "known_errors": ["Against 9 binding energies of H, O and small molecules on Ru, Rh and Ir, derived from measurements, the mean absolute error was 0.33 eV (29% of the mean size) in rev-vdW-DF2, 0.49 (43%) in r²SCAN+rVV10, 0.33 (29%) in optB88-vdW and 0.29 (25%) in RPBE. In rev-vdW-DF2, all of them were too strong. RPBE's error is mostly that of NH₃ and two alkanes, which it binds too weakly or not at all. In rev-vdW-DF2, 7 differences between them of over 0.2 eV (0.61 on average) were 25% off, and 100% had the right sign. So rev-vdW-DF2 missed our pass mark (0.2 eV and 25%, with differences under 50% off and 85% right in sign). Trends between faces are barely tested. No measured case had a halogen, a precursor or a large ligand, or was on Mo or a compound.", "In all 26 whole reactions that were checked against tabulated enthalpies (of metal halides, carbonyls and RuO₄), all four methods put the way from the gaseous precursor to the film too far uphill, by a mean 1.6 to 1.9 eV a molecule (47% to 57% of the mean size). Their spread doesn't show this error, and how it's shared among the steps is unknown.", "A random 75 early fragments were searched again, about three times as hard and from another seed. In rev-vdW-DF2 that found a state over 0.1 eV lower (3% of a mean formation energy) in 6 of them, by at most 0.8 eV. The larger ones among them had had about 50 to 65 starts on PET-MAD, where later ones have 112."], "formation_energy_eV": {"reaction": "Al(solid) + 3 CH4(g) + NH3(g) → Al(N(CH3)3)* + 3 H2(g)", "rev-vdW-DF2": 1.89, "r²SCAN+rVV10": 2.23, "optB88-vdW": 1.77, "RPBE": 2.9, "range": "1.13 eV, 51% of their mean size (0.46 eV without RPBE)", "signs": "agree"}, "in_rev-vdW-DF2": {"bonded": "Al to 4 Al and 1 Cu", "bonds_to_the_slab_Å": {"Al1–Al(s)": [2.65, 2.65, 2.66, 2.66], "Al1–Cu(s)": [2.72]}, "own_bonds_Å": {"Al1–N6": 2.14, "C2–N6": 1.48, "N6–C7": 1.48, "N6–C11": 1.48}, "bader_charge_e": 0.26, "bader_charges_e": {"Al1": 0.33, "C2": 0.29, "N6": -1.13, "C7": 0.29, "C11": 0.29}, "work_function_eV": {"clean": 4.06, "with_it": 3.0}, "d_band_centre_of_the_bonded_atoms_when_clean_eV": -3.8, "largest_move_of_a_slab_atom_Å": 0.27, "wavenumbers_cm-1": "35 38 41 101 152 156 238 239 240 280 283 309 411 412 455 790 990 991 1036 1074 1075 1201 1235 1235 1387 1387 1421 1427 1428 1430 1448 1449 1458 2913 2914 2920 3000 3001 3002 3030 3031 3034", "poses_and_their_eV_above_it_on_the_structures_mesh": [["Al to 4 Al and 1 Cu", 0.0], ["Al to 4 Al", 0.23], ["Al to 3 Al and 2 Cu", 0.29]], "structure_Å": "Al1 0.00 0.00 1.65; C2 -1.46 0.28 4.21; H3 -1.52 0.34 5.31; H4 -2.07 -0.56 3.85; H5 -1.85 1.21 3.77; N6 -0.05 0.09 3.79; C7 0.48 -1.18 4.33; H8 -0.13 -2.01 3.96; H9 0.46 -1.16 5.43; H10 1.51 -1.32 3.98; C11 0.78 1.23 4.23; H12 0.39 2.16 3.78; H13 0.76 1.31 5.33; H14 1.81 1.09 3.88; Cu(s) 0.01 -0.01 -1.07; Al(s) -1.99 -1.03 0.23; Al(s) -1.00 2.00 0.22; Al(s) 1.01 -2.01 0.23; Al(s) 2.02 0.98 0.22"}, "run_times": ["a search for a fragment's poses with the learned potential PET-MAD (102 atoms): 771 s on 16 vCPUs (AMD EPYC).", "relaxations with a learned potential, and not DFT (102 atoms): 27 s on one shared H100.", "rev-vdW-DF2 relaxation of a slab, 6 runs (88 to 102 atoms): 45 to 611 s each on 16 vCPUs (AMD EPYC).", "rev-vdW-DF2 single point on a slab, with a search for lower electronic states, 3 runs (88 to 102 atoms): 29 to 338 s each on 16 vCPUs (AMD EPYC).", "r²SCAN+rVV10 single point on a slab, with a search for lower electronic states, 2 runs (88 to 102 atoms): 112 to 193 s each on 16 vCPUs (AMD EPYC).", "optB88-vdW single point on a slab, with a search for lower electronic states, 2 runs (88 to 102 atoms): 32 to 68 s each on 16 vCPUs (AMD EPYC).", "RPBE single point on a slab, with a search for lower electronic states, 2 runs (88 to 102 atoms): 34 to 54 s each on 16 vCPUs (AMD EPYC).", "rev-vdW-DF2 force constants of an adsorbate by finite differences in the DFT code, 3 runs (102 atoms): 801 to 1,151 s each on 16 vCPUs (AMD EPYC)."]}